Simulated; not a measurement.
{"what": "The least recoil energy that knocks O off a surface, as in sputtering and in the ion step of plasma atomic layer etching", "surface": "a monolayer of MoS₂, then modified (added O: 1 in the cell, or 0.7 per nm²)", "kick": "It's given to the O atom, along the outward normal.", "series": "Other records change the material, its ending, the modifier, its coverage, the kicked atoms or the angle.", "method": "Born–Oppenheimer molecular dynamics in plane-wave PAW DFT, with r²SCAN in VASP, a cutoff of 400 eV and no dipole correction. It has Γ alone, Gaussian smearing of 0.08 eV, whose free energy it follows, and the PAW files Mo, O and S.", "search": "The kicked atoms are given one common velocity, and the rest start still, at 0 K. Velocity Verlet moves them on VASP's forces, with no thermostat and a time step that keeps each move under about 0.1 Å. As bonds stretch, the electrons are solved again from spin-polarised starts, and a lower state is taken. A trial near the threshold then goes back to about where that state became the lower. The energy that it still gains is added to the outward motion of the kicked atoms and their ligands. A trial ends once the leading atom has turned back, or has come clear, with whatever it carries, by 2.5 Å more than the covalent radii's sum and at least 4 Å, or by 0.8 Å less once it's over the whole slab and pulled by under 0.2 eV/Å. One that does neither in 1.6 ps or 700 steps, or that nears the slab's next image, counts as not leaving. One that is clear counts as leaving if it has energy to spare. That is its kinetic energy along the normal, less the binding that remains and the numerical drift of the total energy, of which a hot molecule, or one with atoms that weren't kicked, is charged only its rise's share. The binding comes from the slab and the fragment calculated apart, each neutral and as it stands. Kicks are tried until one that takes it off and one that doesn't lie within 6%. That assumes that a stronger kick never does less, which can fail where the atom runs into others or can take them with it. Where that seemed likely, a weaker kick was tried too.", "limits": "This is one site and one direction, and counts only the first flight. What leaves is taken to be neutral, and the electrons stay in their lowest state that was found. Their total spin is free to change, which a real flight may be too quick for, and would then cost more. There are no vibrations, which would spread the threshold, and no spin–orbit coupling, which would lower it for a heavy open-shell atom. It isn't the ion energy at which sputtering begins, since an ion passes on only part of its energy, and that has to be turned outwards.", "check_against_measurements": "Three thresholds in r²SCAN were checked against electron-beam damage. A threshold's largest part is the energy to free an atom, which was checked by 24 elements' cohesive energies, without zero-point or spin–orbit terms. In r²SCAN those are a mean of 0.36 eV (6%) off, and the differences between elements 0.51 eV (25%), of which 94% have the right sign. The three thresholds meet the marks that were set beforehand, and those differences miss theirs, of 20%. Neither check has a surface of this sort, so it's unchecked.", "slab": "Mo₁₆OS₃₂, over 140 Å². The sheet has the bulk crystal's lattice, and hangs free. The modified layer is the lowest, in r²SCAN+rVV10 in our DFT code, of those that learned potentials proposed after 6,376 trial structures. A plasma leaves a layer that is less ordered, and often thicker. Its lattice is r²SCAN+rVV10's, from our DFT code. Its free atoms were relaxed in r²SCAN in VASP, to a largest force of 0.04 eV/Å.", "threshold_in_r²SCAN": {"eV": 4.12, "between_eV": [4.01, 4.231], "found": "as the middle of those two kicks, to within 2.7%", "the_O_leaves_just_above_it_as": "O", "ratio_to_the_frozen_removal_energy": 1.23}, "the_kicked_atoms": {"about": "In r²SCAN, before the kick. Bonds are judged by distance, up to 1.25 times the covalent radii's sum, but none is counted between a compound's cations, and only one for an H on a non-metal. Bader's charges scatter by about 0.1 e between like atoms.", "kicked_mass_Da": 16.0, "depth_of_the_O_under_the_highest_atom_Å": 0.0, "bonds_to_the_rest_Å": {"O–S": [1.47]}, "Bader_charges_e": {"the_kicked_O": -1.19, "mean_of_the_atoms_that_hold_it": {"S": 0.61}}, "the_slab's_gap_on_these_k_points_eV": 2.13}, "frozen_removal_energy": {"about": "The energy to take the kicked atoms far away with every atom frozen, theirs and the slab's, as single points on the r²SCAN structure. The slab and the free atoms are each neutral, and each the lowest that a few starting spins led to. The other methods start from r²SCAN's electronic states, and only rVV10 has long-range dispersion. Nothing relaxes, so it's more than a desorption energy.", "eV": {"r²SCAN": 3.35, "r²SCAN+rVV10": 3.43, "PBEsol": 4.05, "RPBE": 3.25, "HSE06": 3.13}, "the_methods": "agree that it costs energy", "spread_eV": 0.92, "spread_%_of_r²SCAN's": 27.5, "moments_in_r²SCAN_μB": {"free O": 2, "the slab that is left": 0.0}}, "trials_in_r²SCAN": [{"kick_eV": 3.801, "outcome": "the O turned back", "after_fs": 32, "steps_calculated": 15, "highest_rise_Å": 0.8, "gained_by_changes_of_spin_state_eV": 0.04, "drift_of_the_total_energy_%_of_the_kick": 0.1}, {"kick_eV": 4.01, "outcome": "the O turned back", "after_fs": 37, "steps_calculated": 16, "highest_rise_Å": 0.88, "gained_by_changes_of_spin_state_eV": 0.07, "drift_of_the_total_energy_%_of_the_kick": -0.7}, {"kick_eV": 4.231, "outcome": "O leaves", "after_fs": 73, "steps_calculated": 38, "highest_rise_Å": 2.04, "kinetic_energy_along_the_normal_eV": 0.33, "binding_that_remains_eV": 0.06, "spare_eV": 0.21, "gained_by_changes_of_spin_state_eV": 0.04, "drift_of_the_total_energy_%_of_the_kick": 1.7}, {"kick_eV": 4.409, "outcome": "O leaves", "after_fs": 63, "steps_calculated": 32, "highest_rise_Å": 2.14, "kinetic_energy_along_the_normal_eV": 0.6, "binding_that_remains_eV": 0.05, "spare_eV": 0.48, "gained_by_changes_of_spin_state_eV": 0.1, "drift_of_the_total_energy_%_of_the_kick": 1.7}, {"kick_eV": 4.594, "outcome": "O leaves", "after_fs": 58, "steps_calculated": 37, "highest_rise_Å": 2.21, "kinetic_energy_along_the_normal_eV": 0.8, "binding_that_remains_eV": 0.04, "spare_eV": 0.68, "gained_by_changes_of_spin_state_eV": 0.21, "drift_of_the_total_energy_%_of_the_kick": 1.7}, {"kick_eV": 4.989, "outcome": "O leaves", "after_fs": 53, "steps_calculated": 26, "highest_rise_Å": 2.3, "kinetic_energy_along_the_normal_eV": 1.2, "binding_that_remains_eV": 0.04, "spare_eV": 1.08, "gained_by_changes_of_spin_state_eV": 0.51, "drift_of_the_total_energy_%_of_the_kick": 1.6}], "the_slowest_flight_that_left": {"about": "In r²SCAN, after the kick of 4.231 eV. The rise, the kinetic energy and the pull are along the normal, for the centre of mass of the kicked atoms with any ligands that hung on them, less any that have broken away. Their moment is that within the PAW spheres, which hold only part of it.", "columns": ["fs", "rise_Å", "kinetic_energy_eV", "the_cell's_potential_energy_eV", "pull_back_eV_per_Å", "moment_μB"], "rows": [[8.63, 0.52, 1.73, 2.31, 5.66, 0.0], [27.52, 1.06, 0.46, 3.54, 0.15, 1.34], [48.52, 1.54, 0.39, 3.57, 0.14, 1.48], [72.52, 2.04, 0.33, 3.65, 0.07, 1.54]], "hardest_pull_eV_per_Å": 5.99, "at_a_rise_of_Å": 0.35, "as_O_comes_clear": {"angle_from_the_normal_deg": 0, "kinetic_energy_of_its_sideways_motion_eV": 0.0, "kinetic_energy_of_the_slab_eV": 0.32, "largest_move_of_an_atom_of_the_slab_Å": 0.15}}, "least_energy_of_a_particle_that_could_give_the_kick": {"about": "By the kinematics of one elastic head-on collision, from the r²SCAN threshold. They hold only for one direct hit from behind the atom, as by an electron that has crossed a thin foil, and aren't thresholds for a plasma's ions.", "an_ion_eV": {"He": 6.44, "Ne": 4.18, "Ar": 5.04, "Kr": 7.65, "Xe": 10.6}, "an_electron_keV": 29.2}, "tests_of_the_method": {"The frozen removal energy in r²SCAN on a shifted 2×2 mesh": {"eV": 3.38, "difference_eV": 0.03, "difference_%": 0.9}, "The frozen removal energy in r²SCAN with harder or semicore PAW files at 600 eV": {"eV": 3.33, "difference_eV": -0.02, "difference_%": -0.5}}, "structure": {"about": "In Å, with atoms counted from 0.", "cell": [[12.693, 0.0, 0.0], [-6.346, 10.992, 0.0], [0.0, 0.0, 18.5]], "symbols": ["S", "S", "S", "S", "S", "S", "S", "S", "S", "S", "S", "S", "S", "S", "S", "S", "Mo", "Mo", "Mo", "Mo", "Mo", "Mo", "Mo", "Mo", "Mo", "Mo", "Mo", "Mo", "Mo", "Mo", "Mo", "Mo", "S", "S", "S", "S", "S", "S", "S", "S", "S", "S", "S", "S", "S", "S", "S", "S", "O"], "positions": [[1.571, 0.908, 1.997], [-0.016, 3.657, 1.998], [-1.584, 6.413, 2.01], [-3.172, 9.163, 2.009], [4.776, 0.909, 1.998], [3.173, 3.666, 2.024], [1.587, 6.432, 1.999], [0.0, 9.161, 2.01], [7.936, 0.916, 2.01], [6.362, 3.657, 1.999], [4.76, 6.431, 1.999], [3.173, 9.164, 2.01], [11.103, 0.916, 2.009], [9.519, 3.668, 2.01], [7.931, 6.413, 2.011], [6.346, 9.16, 2.009], [-0.001, 1.833, 3.565], [-1.586, 4.578, 3.565], [-3.173, 7.33, 3.565], [-4.763, 10.079, 3.564], [3.173, 1.801, 3.551], [1.559, 4.598, 3.552], [0.004, 7.331, 3.566], [-1.583, 10.08, 3.565], [6.347, 1.833, 3.566], [4.788, 4.598, 3.553], [3.173, 7.33, 3.566], [1.586, 10.078, 3.568], [9.52, 1.834, 3.567], [7.933, 4.578, 3.566], [6.343, 7.331, 3.566], [4.76, 10.077, 3.567], [1.588, 0.918, 5.123], [0.001, 3.666, 5.124], [-1.587, 6.414, 5.122], [-3.173, 9.163, 5.121], [4.758, 0.918, 5.124], [3.173, 3.665, 5.034], [1.586, 6.412, 5.125], [0.0, 9.162, 5.124], [7.934, 0.918, 5.125], [6.345, 3.666, 5.125], [4.76, 6.412, 5.125], [3.174, 9.162, 5.124], [11.106, 0.918, 5.124], [9.52, 3.666, 5.124], [7.933, 6.415, 5.122], [6.347, 9.162, 5.124], [3.172, 3.663, 6.504]], "held_atoms": [], "kicked_atoms": [48], "direction_of_the_kick": [0, 0, 1], "moves_of_over_0.2_Å_by_the_end_of_the_trial_at_4.231_eV": {"O 48": [0.0, 0.0, 2.04]}}, "run_times": ["r²SCAN relaxation in VASP (49 atoms): 361 s on 16 vCPUs (AMD EPYC).", "single point in VASP (r²SCAN), 10 runs (48 to 49 atoms): 131 to 269 s each on 16 vCPUs (AMD EPYC, Intel Xeon).", "single points of a free atom or molecule in VASP, in several spin states (r²SCAN), 2 runs (1 atoms): 37 to 46 s each on 16 vCPUs (AMD EPYC).", "a leg of a r²SCAN trajectory in VASP, 9 runs (49 atoms): 1,383 to 3,176 s each on 16 vCPUs (AMD EPYC, Intel Xeon).", "single points in VASP (r²SCAN, r²SCAN+rVV10, PBEsol, RPBE), 2 runs (48 to 49 atoms): 97 to 184 s each on 16 vCPUs (AMD EPYC).", "single points of a free atom or molecule in VASP, in several spin states (r²SCAN, r²SCAN+rVV10, PBEsol, RPBE) (1 atoms): 45 s on 16 vCPUs (AMD EPYC).", "r²SCAN single point in VASP, with Bader's charges by critic2 (49 atoms): 98 s on 16 vCPUs (AMD EPYC).", "single points in VASP (r²SCAN, HSE06), 2 runs (48 to 49 atoms): 282 to 373 s each on 16 vCPUs (AMD EPYC, Intel Xeon).", "single points of a free atom or molecule in VASP, in several spin states (r²SCAN, HSE06) (1 atoms): 55 s on 16 vCPUs (AMD EPYC)."]}